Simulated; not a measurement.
{"formula": "LaRh2Ga9", "space_group": "P6/mmm", "property": "Bader charges", "method": {"name": "r²SCAN, with Bader's analysis of the density", "program": "our DFT code", "known_error": "In our tests on over 100 crystals, our DFT code's and VASP's mean charges of an element differed by 0.01 e in the median, and by about 0.3 e at most, in perchlorates, where our DFT code's match a calculation with all the electrons."}, "notes": ["Sites are numbered by element in the order of the structure's list, and are given only where an element's atoms differ by 0.05 e or more.", "A Bader charge is not an oxidation state: in a salt it's usually smaller, and in an alloy it also counts how the atoms share the space.", "Our own script averages the atoms' charges, and gives any maximum of the density on a bond between two like atoms of a non-metal or metalloid to those atoms.", "Electrons between the atoms, as in an electride, count as an atom's unless the density has a maximum there."], "caution": "The crystal's structure or ground state is in some doubt; see the notes after the results.", "values": {"mean_charges_e": {"La": 1.42, "Rh": -1.07, "Ga": 0.08}, "charges_of_unlike_sites_e": {"Ga1": 0.32, "Ga2": -0.04}, "mean_basin_volumes_Å3": {"La": 25.2, "Rh": 18.4, "Ga": 17.3}}, "structure": {"cell": {"a": 8.089, "c": 3.846}, "sites": [["La", "1a", 0, 0, 0], ["Rh", "2c", "1/3", "2/3", 0], ["Ga", "3f", 0.5, 0, 0], ["Ga", "6m", 0.2014, 0.4028, 0.5]], "relaxed_in": "r²SCAN", "starting_structure": "a calculated one from the Alexandria database"}, "ground_state": {"method": "r²SCAN", "program": "our DFT code", "energy_above_hull_meV_per_atom": 97, "magnetic_order": "ferromagnetic", "kind_of_order_is_decided_in_this_method": false}, "notes_on_the_results": {"notes": ["The remaining notes are on the crystal's structure and ground state.", "The magnetic order is undecided, since the lowest states are too close to rank with confidence. DFT often gives a metal weak moments that the real one lacks, so this one's may not be real."]}, "run_times": {"this_property": ["Our DFT code, r²SCAN single point with Bader charges (12 atoms, 468 k-points, spin-polarised): 84 s on 16 vCPUs (Intel Xeon)."]}}